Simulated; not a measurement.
{"formula": "K3YF6", "space_group": "P2_1/c", "property": "spin–orbit splittings at the band edges", "method": {"name": "r²SCAN with spin–orbit coupling", "program": "dft", "known_error": "In our tests on 11 semiconductors with no atom heavier than tellurium, r²SCAN's split-off energies were typically 5% under the measured ones (in Carrier and Wei, arXiv:cond-mat/0403409), while its gaps are usually too narrow, and its spin splittings have had only one test against measurement (Sakano et al., arXiv:1205.3005)."}, "notes": ["The bands, and so the gap, were made self-consistent with spin–orbit coupling, with no atom moved.", "The crystal has an inversion, which with time reversal keeps every level twofold, so no band's spins are split.", "Coordinates of k are in the reciprocal axes of the conventional cell.", "The remaining notes are on the crystal's structure and ground state.", "The gap of a halide in r²SCAN is typically 25 to 35% too narrow, by our tests."], "values": {"r²SCAN_gap_without_the_coupling_eV": 7.41, "r²SCAN_gap_with_the_coupling_eV": 7.41, "valence_top_at": "zone-boundary point k = (0.5, 0, 0)", "conduction_bottom_at": "Γ", "valence_spin_splitting_meV": 0, "valence_spin_splitting_coefficient_α_eV_Å": 0, "conduction_spin_splitting_meV": 0, "conduction_spin_splitting_coefficient_α_eV_Å": 0}, "structure": {"cell": {"a": 6.291, "b": 6.57, "c": 10.805, "beta": 124.17}, "sites": [["K", "2a", 0, 0, 0], ["K", "4e", 0.2224, 0.0556, 0.7426], ["Y", "2d", 0.5, 0, 0.5], ["F", "4e", 0.1706, 0.1786, 0.4496], ["F", "4e", 0.2507, 0.7328, 0.4225], ["F", "4e", 0.3965, 0.0643, 0.2751]], "relaxed_in": "r²SCAN", "starting_structure": "a calculated one from the Materials Project"}, "ground_state": {"method": "r²SCAN", "program": "dft", "energy_above_hull_meV_per_atom": 22, "magnetic_order": "none"}, "notes_on_the_results": {"notes": ["Without the coupling, neither edge is a threefold level that lies clear of the other bands, so no split-off energy is given."]}, "run_times": {"this_property": ["r²SCAN+SOC single point with band energies (20 atoms, 24 k-points, with a search for the band edges over many further k-points): 23 s on 16 vCPUs (AMD EPYC)."]}}